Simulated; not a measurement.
{"formula": "RaPb3O4", "space_group": "P-62c", "property": "refractive index and optical absorption", "method": {"name": "r²SCAN by independent particles, moved to HSE06's gap, without excitons, local fields, phonons or spin–orbit coupling", "program": "dft", "known_error": "In our tests on 54 crystals with direct gaps over 1.2 eV, it missed the refractive index measured below the gap by 3% on average, while Abbe numbers were about a quarter too high, and absorption near the edge was often only half the measured."}, "notes": ["If p, d or f levels of Pb form a band edge, spin–orbit coupling mixes them, which can shrink the spread between polarisations.", "The onsets share the error of HSE06's gap. In our tests on 150 semiconductors to which it gave 1 to 4 eV, HSE06 missed the measured gap by 0.3 eV on average, and was up to about 1 eV too narrow in ionic ones.", "The remaining notes are on the crystal's structure and ground state.", "Nearly all the compounds of Ra from which the hull is built are copies of like elements' compounds, so a missing competing phase is likelier than usual.", "The gap in r²SCAN is typically 20 to 30% too narrow, by our tests."], "caution": "Some of these results are doubtful; see the notes after them.", "values": {"refractive_index_at_long_wavelengths": 2.24, "electronic_permittivity": 5.02, "refractive_index_at_589_nm": 2.37, "refractive_index_at_589_nm_by_polarisation": {"across c": 2.36, "along c": 2.38}, "birefringence_at_long_wavelengths": 0.026, "birefringence_at_589_nm": 0.022, "abbe_number": 12, "onset_of_direct_absorption_at_1_per_μm_eV": 2.93, "onset_above_band_gap_eV": 0.04, "onset_of_direct_absorption_at_10_per_μm_eV": 3.98, "direct_absorption_at_589_nm_per_μm": 0, "efficiency_of_an_ideal_solar_cell_0.5_μm_thick_by_direct_absorption_percent": 5.1}, "structure": {"cell": {"a": 8.006, "c": 6.303}, "sites": [["Ra", "2c", "1/3", "2/3", 0.25], ["Pb", "6h", 0.3481, 0.1647, 0.25], ["O", "2d", "2/3", "1/3", 0.25], ["O", "6g", 0.3916, 0, 0]], "relaxed_in": "r²SCAN", "starting_structure": "a guess, made by putting other elements into another crystal's structure, with its cell estimated from like compounds, by learned potentials and a fit to DFT's volumes"}, "ground_state": {"method": "r²SCAN", "program": "dft", "energy_above_hull_meV_per_atom": 0, "magnetic_order": "none"}, "notes_on_the_results": {"notes": ["Every transition is moved up by 0.48 eV, which makes the least direct gap 2.90 eV, as in HSE06. That is also its band gap.", "The transition across r²SCAN's least direct gap, at Γ, is allowed: its Kane energy 2|p|²/m is 2.65 eV, as a mean over polarisations (4.0 across c and 0.00 along c). That is summed over the 2 transitions within about 0.03 eV of the lowest.", "Some polarisation reaches 1 per μm at 2.92 eV, and at 3.53 eV all of them do, a spread of 0.61 eV. By axis, it is first reached at 2.92 eV across c and 3.53 eV along c.", "Up to 10 eV, the mean ε₂, smoothed by 0.1 eV, has a peak of 7.9 at 5.0 eV.", "Sunlight (AM1.5G) offers 2.5 mA/cm² above the band gap of 2.90 eV, of which a film 500 nm thick on a mirror, with no reflection at its front, absorbs 2.1. With only the radiative loss of a perfect absorber with that gap, a film's efficiency would be 5.1%.", "Spin–orbit coupling, which is left out, narrows the least direct gap by 0.08 eV, and may move the onsets by as much."]}, "run_times": {"this_property": ["HSE06 single point with band energies (16 atoms, 36 k-points, bands at 2 k-points): 54 s on 32 vCPUs (Intel Xeon).", "r²SCAN single point with independent-particle optics, 2 runs (16 atoms, 80 k-points): 52 s (1 k-point for the optics, 37 empty bands) and 17 min (76 empty bands, k·p interpolation between the k-points) on 4 vCPUs (Intel Xeon).", "Together these used 99 vCPU-minutes."]}}